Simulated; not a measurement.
{"material": "amorphous SiO₂/largely crystalline HfO₂ with an oxide layer of 50% P and 50% Yb, at 3.6×10¹⁴ cations/cm²", "family": "thinner and thicker dipole layers between amorphous silica and largely crystalline hafnia", "design": {"dopant": "P", "codopant": "Yb", "share": 50, "cations": 4}, "added_cations_1e14_per_cm2": {"P": 1.81, "Yb": 1.81}, "method": "Learned potentials made this structure. NEP89 quenched the two films, and PET-MAD relaxed them, and then, with every mass set to 25 u, melted the middle of the stack at 5000 K, held it at 3200 K for 4.5 ps, cooled it to 1400 K in 9 ps and then to 100 K, and relaxed it. r²SCAN in VASP at 420 eV (PAW, Γ point, dipole correction) then relaxed it for up to 12 steps, towards 0.12 eV/Å. Atoms tagged 0 stayed where the potentials put them, and those tagged 2 moved as one body. A threshold shift is the vacuum step of a blank, which is the same stack with a layer of HfO₂, less this stack's. The learned potential is poor for open 4f shells, so it melted Lu in place of Yb, and only the DFT relaxation tells the two apart. There Yb is trivalent, with its 4f electrons held in the core, so their levels are left out of the gap. In trials with P alone, at eight cations a cell, no chain of bonds joined the silica to the hafnia in 3 of 16 cells. The shift of such a cell is that of two separate faces with the oxide between them, and not of a bonded gate stack. Our DFT code has no PAW file of Eu, Gd or Yb with 4f in the core, so VASP calculated these cells. The undoped ones are our DFT code's. The blank's layer has as many cations as this one. What HSE06 adds to the blank is taken from a blank with eight. No cell was tested for whether bonds still join the silica to the hafnia.", "check_against_measurements": "At this dose the method failed its check. With La, Al and Y, mean shifts from the blank were 0.165 V off, where predicting no shift gives 0.166, though the three came out in the measured order. From the stack with no layer, which wasn't the check's zero, they were 0.05 V off. The measured values were interpolated or scaled from other doses, and the other elements and quantities are unchecked at this one. No measured shift was compared for P. No measured shift was compared for Yb.", "limits": "There is no silicon channel, gate metal or fixed charge, and the layer was put at the interface by hand. The potentials have no explicit long-range electrostatics. PET-MAD's energies favour large dipoles more than r²SCAN's do, so it probably exaggerates differences between layers. The slab's free faces can set its gap. The melt's height is fixed by an assumed volume for each oxide, which the added thickness mostly repeats.", "note": "This is one small glass. Its step scatters from glass to glass by 0.6 to 1.2 V, depending on the layer, so only the mean of many is a prediction. A state's shares are of its weight inside VASP's PAW spheres, and another division would give other shares.", "zero_of_the_shifts": "The blank only adds HfO₂ to HfO₂, which should shift nothing, yet its vacuum step lies 0.21 ± 0.05 V from that of the stack with no layer, for an unknown cause. So the zero of these shifts is unsure by about that much, and those from the blank were mostly more negative than the measured ones. This layer's mean shift is negative from the blank and positive from the stack with no layer, so the calculation doesn't show which way it moves a threshold.", "threshold_shift_of_all_cells_V": {"mean": -0.205, "standard_error": 0.078, "cells": 126, "mean_from_the_stack_with_no_layer": 0.014}, "r2SCAN": {"vacuum_step_hafnia_less_silica_eV": -2.781, "slab_gap_eV": 3.416, "highest_filled_state_shares": {"O": 0.95, "Si": 0.01, "Hf": 0.01, "Yb": 0.04, "P": 0.0}, "lowest_empty_state_shares": {"O": 0.14, "Si": 0.0, "Hf": 0.86, "Yb": 0.0, "P": 0.0}, "threshold_shift_V": 0.994, "largest_force_left_eV_per_angstrom": 0.215, "dopants": {"P": {"effective_coordination_number": 3.83, "oxygen_bond_angstrom": 1.532, "share_of_its_oxygens_on_Si": 0.12, "share_of_its_oxygens_on_Hf": 0.75}, "Yb": {"effective_coordination_number": 4.05, "oxygen_bond_angstrom": 2.125, "share_of_its_oxygens_on_Si": 0.78, "share_of_its_oxygens_on_Hf": 0.22}}, "Si_O_Si_bridges": 44, "oxygens_on_one_Si": 8, "O_O_bonds": 0}, "structure_from_the_learned_potentials": {"cell_angstrom": [10.5, 10.5, 28.0], "elements": "O O O O O Si Si O Si Si Si Si O O O O O O Si O O O Si O Si Si O Si Si O O O O O O Si O O O O Si O O O O Si Si Si O O O Si Si Si O O O O O O O Si O O O Si O O Si Si O O Hf O O O Hf Hf O O O O Hf O O Hf O O Hf O Hf O O O Hf O O O O O Hf Hf O O O O O O O Hf O O O O O O O Hf Hf Hf Hf O O O O O Hf O O Hf Hf O O Hf Hf O O Hf Hf O Hf Hf O O Yb O O O O P O O Yb O O P", "tags": "000111011101001011000011101100111010001100010100101011000010011110001111122112112121112111222211122221122222211211121122211122222212112112111221111111111111", "positions_angstrom": [[0.65, 7.372, 8.634], [7.923, 1.244, 8.863], [8.606, 9.774, 5.85], [1.136, 2.674, 13.122], [2.916, 9.368, 10.604], [7.777, 6.754, 10.032], [7.054, 9.508, 6.292], [8.466, 5.449, 10.611], [8.114, 2.812, 9.251], [5.286, 6.49, 11.82], [3.577, 5.791, 7.225], [1.76, 9.147, 14.494], [9.646, 9.429, 8.157], [1.666, 3.479, 5.298], [8.881, 7.902, 10.107], [0.365, 2.667, 7.396], [0.021, 4.745, 12.128], [2.254, 6.796, 10.934], [6.63, 6.561, 7.028], [2.725, 1.775, 6.919], [2.504, 6.864, 6.626], [7.392, 6.573, 8.472], [0.903, 1.117, 12.852], [1.65, 0.912, 11.446], [6.817, 2.796, 11.918], [6.426, 0.661, 8.6], [5.62, 0.358, 9.932], [9.179, 4.25, 11.402], [10.016, 9.482, 6.589], [9.395, 3.806, 5.525], [9.417, 3.136, 10.192], [5.473, 5.844, 13.237], [6.513, 7.16, 10.961], [0.58, 0.2, 6.406], [4.495, 0.201, 13.117], [1.262, 1.297, 7.409], [8.175, 3.65, 7.838], [7.003, 2.709, 5.599], [6.836, 3.072, 10.28], [4.497, 5.531, 10.757], [0.353, 3.848, 6.249], [1.536, 0.612, 8.838], [5.041, 6.431, 7.316], [8.339, 10.494, 14.539], [3.737, 4.37, 6.479], [2.811, 8.118, 11.672], [5.783, 1.675, 5.908], [3.136, 2.977, 5.914], [8.121, 3.628, 12.459], [4.432, 2.27, 5.181], [1.575, 0.243, 14.092], [7.929, 3.869, 6.251], [2.948, 5.446, 10.284], [1.656, 10.357, 10.256], [6.676, 9.743, 7.865], [6.801, 7.912, 6.123], [5.627, 1.62, 7.542], [6.175, 0.134, 5.466], [4.409, 7.917, 11.997], [0.434, 5.36, 6.866], [0.163, 8.031, 6.173], [10.145, 8.46, 9.335], [0.412, 9.344, 10.432], [5.435, 3.072, 12.633], [2.011, 8.399, 13.065], [0.928, 6.899, 7.079], [2.892, 5.455, 8.656], [7.207, 5.324, 6.141], [8.344, 0.152, 12.864], [1.498, 4.115, 12.41], [2.192, 4.144, 10.895], [2.544, 4.82, 13.383], [0.077, 2.912, 17.21], [1.558, 0.233, 20.806], [10.302, 8.338, 22.816], [6.842, 6.55, 19.137], [8.708, 0.336, 18.601], [3.306, 1.65, 21.29], [0.554, 8.571, 15.404], [10.352, 1.425, 19.199], [6.807, 0.28, 22.761], [1.526, 1.423, 17.12], [10.304, 6.898, 21.293], [6.751, 1.107, 18.967], [3.679, 2.402, 15.249], [8.444, 5.416, 18.713], [5.054, 8.013, 21.003], [3.113, 9.178, 15.486], [1.518, 0.207, 18.722], [7.887, 9.964, 16.901], [5.055, 9.486, 22.391], [8.566, 5.484, 20.807], [3.305, 0.28, 22.763], [8.552, 8.01, 21.005], [3.335, 2.663, 17.323], [3.226, 1.409, 19.168], [8.386, 5.71, 14.424], [6.801, 8.339, 22.819], [5.054, 2.764, 20.999], [6.806, 5.529, 22.762], [5.055, 4.236, 22.39], [1.713, 5.328, 18.663], [10.321, 9.51, 18.228], [10.308, 5.529, 22.766], [3.305, 5.531, 22.764], [3.306, 8.34, 22.817], [8.566, 0.233, 20.807], [1.557, 5.483, 20.807], [10.307, 0.278, 22.764], [10.495, 7.771, 17.163], [10.278, 4.223, 18.653], [8.555, 2.761, 21.004], [3.408, 6.68, 19.142], [2.944, 9.364, 18.523], [1.722, 6.874, 17.245], [1.554, 8.011, 21.006], [9.174, 6.266, 16.784], [3.718, 7.797, 17.305], [3.303, 6.9, 21.292], [6.802, 6.9, 21.293], [1.555, 9.486, 22.392], [4.722, 6.186, 16.95], [6.952, 3.973, 19.007], [1.793, 4.017, 17.043], [5.06, 0.237, 20.806], [10.307, 3.089, 22.814], [8.555, 9.484, 22.392], [6.803, 3.09, 22.816], [1.558, 2.761, 21.002], [1.557, 4.235, 22.391], [6.798, 2.654, 17.448], [3.307, 3.089, 22.816], [5.338, 8.753, 17.922], [5.121, 5.227, 18.653], [6.804, 1.651, 21.291], [10.233, 6.763, 19.094], [9.86, 0.671, 12.667], [8.558, 4.235, 22.391], [4.822, 10.401, 18.734], [4.626, 0.954, 17.107], [4.243, 0.455, 14.956], [10.306, 1.648, 21.29], [5.056, 5.486, 20.805], [3.361, 4.128, 18.94], [5.74, 9.823, 11.682], [7.712, 4.456, 16.675], [8.761, 1.934, 17.385], [6.765, 1.494, 15.711], [7.231, 1.234, 12.304], [8.771, 5.106, 15.68], [5.986, 9.745, 15.231], [5.11, 3.648, 17.196], [4.407, 4.196, 13.994], [9.913, 4.057, 15.682], [7.725, 9.338, 12.267], [7.232, 0.019, 15.608]]}, "structure_after_r2SCAN": {"cell_angstrom": [10.5, 10.5, 28.0], "elements": "O O O O O Si Si O Si Si Si Si O O O O O O Si O O O Si O Si Si O Si Si O O O O O O Si O O O O Si O O O O Si Si Si O O O Si Si Si O O O O O O O Si O O O Si O O Si Si O O Hf O O O Hf Hf O O O O Hf O O Hf O O Hf O Hf O O O Hf O O O O O Hf Hf O O O O O O O Hf O O O O O O O Hf Hf Hf Hf O O O O O Hf O O Hf Hf O O Hf Hf O O Hf Hf O Hf Hf O O Yb O O O O P O O Yb O O P", "tags": "000111011101001011000011101100111010001100010100101011000010011110001111122112112121112111222211122221122222211211121122211122222212112112111221111111111111", "positions_angstrom": [[0.65, 7.372, 8.634], [7.923, 1.244, 8.863], [8.606, 9.774, 5.85], [1.142, 2.831, 13.074], [2.94, 9.412, 10.502], [7.781, 6.798, 10.018], [7.054, 9.508, 6.292], [8.351, 5.466, 10.66], [8.122, 2.823, 9.247], [5.308, 6.608, 11.765], [3.577, 5.791, 7.225], [1.766, 9.324, 14.303], [9.646, 9.429, 8.157], [1.666, 3.479, 5.298], [8.938, 7.877, 10.113], [0.365, 2.667, 7.396], [0.044, 4.883, 12.054], [2.287, 6.841, 10.89], [6.63, 6.561, 7.028], [2.725, 1.775, 6.919], [2.504, 6.864, 6.626], [7.392, 6.573, 8.472], [0.954, 1.294, 12.733], [1.721, 1.02, 11.367], [6.855, 2.863, 11.932], [6.426, 0.661, 8.6], [5.606, 0.375, 9.922], [9.195, 4.312, 11.382], [10.016, 9.482, 6.589], [9.395, 3.806, 5.525], [9.432, 3.197, 10.172], [5.511, 6.03, 13.205], [6.516, 7.31, 10.914], [0.58, 0.2, 6.406], [4.397, 0.316, 12.84], [1.262, 1.297, 7.409], [8.175, 3.65, 7.838], [7.003, 2.709, 5.599], [6.855, 3.104, 10.292], [4.541, 5.614, 10.73], [0.353, 3.848, 6.249], [1.536, 0.612, 8.838], [5.041, 6.431, 7.316], [8.403, 10.606, 14.378], [3.737, 4.37, 6.479], [2.826, 8.189, 11.571], [5.783, 1.675, 5.908], [3.136, 2.977, 5.914], [8.206, 3.624, 12.472], [4.432, 2.27, 5.181], [1.686, 0.434, 13.958], [7.929, 3.869, 6.251], [2.987, 5.488, 10.264], [1.672, 10.395, 10.238], [6.676, 9.743, 7.865], [6.801, 7.912, 6.123], [5.627, 1.62, 7.542], [6.175, 0.134, 5.466], [4.409, 8.012, 11.955], [0.434, 5.36, 6.866], [0.163, 8.031, 6.173], [10.174, 8.478, 9.336], [0.435, 9.372, 10.442], [5.521, 3.208, 12.717], [1.989, 8.524, 12.925], [0.928, 6.899, 7.079], [2.892, 5.455, 8.656], [7.207, 5.324, 6.141], [8.429, 0.244, 12.706], [1.525, 4.277, 12.396], [2.251, 4.203, 10.913], [2.567, 4.993, 13.375], [0.028, 3.233, 16.876], [1.546, 0.544, 20.422], [10.29, 8.649, 22.432], [6.84, 6.855, 18.769], [8.684, 0.703, 18.281], [3.293, 1.961, 20.906], [0.514, 8.844, 15.183], [10.362, 1.777, 18.84], [6.795, 0.591, 22.377], [1.495, 1.754, 16.779], [10.291, 7.209, 20.909], [6.74, 1.454, 18.706], [3.577, 2.573, 14.988], [8.381, 5.662, 18.336], [5.042, 8.324, 20.619], [3.138, 9.345, 15.261], [1.476, 0.529, 18.349], [7.761, 10.349, 16.691], [5.043, 9.797, 22.007], [8.554, 5.796, 20.423], [3.293, 0.592, 22.379], [8.54, 8.322, 20.621], [3.301, 2.985, 16.987], [3.212, 1.734, 18.785], [8.278, 5.989, 14.11], [6.789, 8.65, 22.435], [5.042, 3.075, 20.615], [6.794, 5.84, 22.378], [5.043, 4.547, 22.006], [1.697, 5.643, 18.3], [10.286, 9.856, 17.898], [10.296, 5.84, 22.382], [3.293, 5.842, 22.38], [3.294, 8.652, 22.433], [8.554, 0.544, 20.423], [1.545, 5.794, 20.423], [10.295, 0.59, 22.38], [10.43, 8.064, 16.904], [10.252, 4.564, 18.302], [8.543, 3.073, 20.62], [3.4, 7.0, 18.794], [2.937, 9.742, 18.129], [1.683, 7.206, 16.963], [1.542, 8.322, 20.622], [9.138, 6.568, 16.447], [3.693, 8.133, 16.979], [3.291, 7.212, 20.908], [6.79, 7.211, 20.909], [1.543, 9.797, 22.008], [4.702, 6.545, 16.58], [6.833, 4.275, 18.61], [1.755, 4.326, 16.73], [5.048, 0.548, 20.422], [10.295, 3.4, 22.43], [8.543, 9.796, 22.008], [6.791, 3.401, 22.432], [1.546, 3.072, 20.618], [1.545, 4.546, 22.007], [6.651, 2.895, 17.077], [3.295, 3.4, 22.432], [5.305, 9.097, 17.588], [5.11, 5.56, 18.246], [6.792, 1.963, 20.907], [10.206, 7.081, 18.76], [9.927, 0.814, 12.548], [8.546, 4.546, 22.007], [4.817, 10.75, 18.387], [4.875, 1.45, 16.844], [4.152, 0.679, 14.616], [10.294, 1.959, 20.906], [5.044, 5.797, 20.421], [3.384, 4.459, 18.549], [5.829, 9.836, 11.616], [7.672, 4.768, 16.381], [8.687, 2.332, 17.14], [6.932, 1.865, 15.312], [7.23, 1.276, 12.255], [8.703, 5.406, 15.358], [5.961, 10.14, 14.932], [5.055, 4.044, 16.66], [4.481, 4.421, 14.025], [9.854, 4.37, 15.365], [7.86, 9.41, 12.115], [7.235, 0.354, 15.328]]}, "run_times": ["melt and quench of 2 cells with the learned potential PET-MAD, 64 runs (156 atoms): 1,892 to 5,159 s each on 4 vCPUs (AMD EPYC, Intel Xeon).", "r²SCAN relaxation in VASP, 128 runs (156 atoms): 728 to 9,802 s each on 16 vCPUs (AMD EPYC, Intel Xeon).", "HSE06 single point in VASP, 4 runs (156 atoms): 1,035 to 1,265 s each on 16 vCPUs (AMD EPYC, Intel Xeon)."]}